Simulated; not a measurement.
{"material": "NbPtSi on AlN(000-1)", "family": "contacts to nitride semiconductors", "design": {"semiconductor": "AlN", "face": "(000-1)", "contact": "NbPtSi"}, "name": "NbPtSi on AlN(000-1)", "semiconductor": "AlN", "semiconductor_face": "(000-1)", "contact": "NbPtSi", "contact_structure": "relaxed from COD 1522281", "contact_space_group": "Pnma", "spin": "none, so any magnetic order is left out", "terminating_element": null, "segregated_element": null, "method": "Periodic cells of alternating semiconductor and contact, each with two interfaces and its own orientation of the contact, which takes the strain. The learned potential PET-MAD chose each cell's endings and arrangement. Our DFT code then relaxed all but the semiconductor's middle in r²SCAN (PAW, 480 eV). A barrier joins r²SCAN's Fermi level to the bulk's HSE06 band edges through the electrostatic potential in that middle, with spin–orbit coupling in the valence edge. It is the named face's, and the interface energy is the mean of that face's and the opposite one's. The interface energy is against the bulk semiconductor and the strained contact, whose strain energy is the learned potential's, at the chemical potentials given, which are in the middle of any range that is left free, and against the pure element for any added atoms. That with no reservoir has each cell at the potentials that favour it least, of those that the two crystals allow. A relaxation has settled once its forces are under 0.12 eV/Å and the next step promises under 0.03 eV, or once they are under 0.35 eV/Å and two steps have gained under 0.03 eV.", "check_against_measurements": {"summary": "This method failed its comparison with measurements on such contacts. Against published electron barriers of 13 contacts on GaN and AlN, it was 1.16 eV off (root mean square), though studies of n-type and p-type layers differ by more than that among themselves. Within one study, the difference between two contacts was 1.00 eV off, which is worse than the 0.42 eV of predicting none. AlGaN₂, BN, most compounds and interface energies are unchecked. That comparison came before the search was made to favour stoichiometric faces, and a rerun of most of its cases was still worse than predicting none. The calculated gaps of GaN and AlN are 3.15 and 5.61 eV, against a measured 3.43 (Liu et al., MRS Proceedings) and 6.02 (Physical Review B 82, 075208, 2010). So these values are this method's, and aren't known to be a real contact's.", "properties": {}}, "notes": ["with one cell, the barrier is that of the arrangement found, and another search could give a different one", "on this polar face the barrier is rough, as the potential's slope in the semiconductor's middle is followed in a straight line to the face", "every interface is clean and at 0 K; the search lets the outer 3 to 4 Å of each crystal mix, which for a reactive metal can take up most or all of the contact, as that may be only 11 Å thick", "the search is short and can miss the lowest arrangement, and the barriers have no image lowering or band bending", "the k-mesh is shifted to leave out the zone's centre, so states at a band's very edge aren't sampled; a negative barrier means that the Fermi level lies in the band, and its size is rough", "VASP supplied the band edges' small steps from the k-mesh to the true extrema, and the spin–orbit shift", "in choosing the cells, any more or less N than a stoichiometric face has was priced at whichever end of the semiconductor's range of chemical potentials favours it least", "the search could add or remove outer atoms, so the element that meets the contact needn't be the one that usually ends this face"], "electron_barrier_eV": 2.46, "hole_barrier_eV": 3.15, "hse06_band_gap_eV": 5.61, "interface_energy_J_per_m2": 2.5, "interface_energy_with_no_reservoir_J_per_m2": 2.71, "values_are": "means over the cells", "cells_without_a_result": 0, "barrier_standard_error_eV": 0.27, "barrier_standard_error_is": "from the 0.27 eV by which such a contact's cells usually scatter", "chemical_potentials_against_the_elements_eV": {"Al": -1.63, "N": -1.63, "Nb": -0.86, "Pt": -0.86, "Si": -0.86}, "cells": [{"contact_face": "(001)", "contact_strains_percent": [-3.9, -6.1], "area_angstrom2": 66.8, "formula": "Al72N72Nb24Pt25Si24", "electron_barrier_eV": 2.46, "hole_barrier_eV": 3.15, "interface_energy_J_per_m2": 2.5, "rough_electron_barrier_at_the_opposite_face_eV": 2.79, "k_mesh": [4, 4, 1], "largest_force_eV_per_angstrom": 0.113, "relaxation_settled": true, "thickest_mixed_layer_angstrom": 0.0, "contact_atoms": 73, "contact_atoms_over_3.6_angstrom_from_the_semiconductors": 55, "structure_from_the_learned_potential": {"lattice_angstrom": [[6.212, 0.0, 0.0], [0.0, 10.759, 0.0], [1.445, -0.438, 39.432]], "species": ["Nb", "Nb", "Nb", "Nb", "Nb", "Nb", "Si", "Si", "Si", "Pt", "Pt", "Pt", "Pt", "Pt", "Al", "Al", "Al", "Al", "Al", "Al", "Al", "Al", "N", "N", "N", "N", "N", "N", "N", "N", "Al", "Al", "Al", "Al", "Al", "Al", "Al", "Al", "N", "N", "N", "N", "N", "N", "N", "N", "Al", "Al", "Al", "Al", "Al", "Al", "Al", "Al", "N", "N", "N", "N", "N", "N", "N", "N", "Al", "Al", "Al", "Al", "Al", "Al", "Al", "Al", "N", "N", "N", "N", "N", "N", "N", "N", "Al", "Al", "Al", "Al", "Al", "Al", "Al", "Al", "N", "N", "N", "N", "N", "N", "N", "N", "Al", "Al", "Al", "Al", "Al", "Al", "Al", "Al", "N", "N", "N", "N", "N", "N", "N", "N", "Al", "Al", "Al", "Al", "Al", "Al", "Al", "Al", "N", "N", "N", "N", "N", "N", "N", "N", "Al", "Al", "Al", "Al", "Al", "Al", "Al", "Al", "N", "N", "N", "N", "N", "N", "N", "N", "Al", "Al", "Al", "Al", "Al", "Al", "Al", "Al", "N", "N", "N", "N", "N", "N", "N", "N", "Si", "Si", "Si", "Pt", "Pt", "Nb", "Nb", "Nb", "Nb", "Nb", "Nb", "Si", "Si", "Si", "Pt", "Pt", "Pt", "Pt", "Pt", "Pt", "Si", "Si", "Si", "Nb", "Nb", "Nb", "Nb", "Nb", "Nb", "Si", "Si", "Si", "Pt", "Pt", "Pt", "Pt", "Pt", "Pt", "Si", "Si", "Si", "Nb", "Nb", "Nb", "Nb", "Nb", "Nb", "Si", "Si", "Si", "Pt", "Pt", "Pt", "Pt", "Pt", "Pt", "Si", "Si", "Si"], "cartesian_positions_angstrom": [[2.68, 2.059, -14.953], [2.732, 5.642, -15.019], [2.667, 9.271, -14.876], [5.894, 5.689, -13.824], [5.977, 8.911, -13.563], [6.035, 2.748, -13.189], [3.998, 7.228, -13.206], [4.697, 0.378, -12.971], [3.944, 4.319, -13.026], [1.666, 7.251, -12.831], [1.03, 0.428, -12.653], [1.675, 4.485, -12.433], [3.28, 2.14, -12.332], [3.326, 9.36, -12.228], [0.093, 5.326, -10.426], [1.529, 8.028, -10.373], [0.068, 0.03, -10.284], [1.579, 2.717, -10.299], [4.648, 8.087, -10.258], [3.017, 5.338, -10.29], [3.092, 0.096, -10.207], [4.622, 2.674, -10.145], [4.658, 6.246, -9.851], [6.214, 8.969, -9.745], [3.073, 8.978, -9.703], [6.19, 3.569, -9.69], [4.702, 0.874, -9.634], [1.534, 6.284, -9.638], [1.559, 0.94, -9.583], [3.104, 3.596, -9.572], [4.662, 6.256, -7.826], [0.009, 8.966, -7.787], [6.211, 3.587, -7.752], [3.096, 8.97, -7.752], [4.676, 0.886, -7.714], [1.544, 6.279, -7.751], [1.552, 0.914, -7.696], [3.099, 3.592, -7.685], [4.661, 8.056, -7.243], [6.198, 5.381, -7.194], [1.549, 8.076, -7.19], [3.113, 10.754, -7.169], [3.114, 5.4, -7.182], [0.007, 10.74, -7.164], [4.665, 2.683, -7.162], [1.541, 2.703, -7.137], [-0.006, 5.382, -5.274], [1.551, 8.07, -5.273], [0.002, -0.011, -5.257], [1.548, 2.696, -5.242], [3.111, 5.392, -5.269], [4.661, 8.062, -5.292], [3.11, 10.755, -5.257], [4.664, 2.689, -5.253], [4.66, 6.281, -4.689], [6.207, 8.956, -4.69], [4.662, 0.892, -4.683], [6.208, 3.593, -4.677], [1.55, 6.277, -4.694], [3.11, 8.959, -4.696], [1.554, 0.893, -4.683], [3.108, 3.593, -4.687], [4.659, 6.276, -2.781], [6.212, 8.966, -2.781], [4.659, 0.897, -2.781], [6.212, 3.586, -2.781], [1.553, 6.276, -2.781], [3.106, 8.966, -2.781], [1.553, 0.897, -2.781], [3.106, 3.586, -2.781], [0.0, 5.38, -2.193], [1.553, 8.069, -2.193], [0.0, 0.0, -2.193], [1.553, 2.69, -2.193], [3.106, 5.38, -2.193], [4.659, 8.069, -2.193], [3.106, 10.759, -2.193], [4.659, 2.69, -2.193], [0.0, 5.38, -0.294], [1.553, 8.069, -0.294], [0.0, 0.0, -0.294], [1.553, 2.69, -0.294], [3.106, 5.38, -0.294], [4.659, 8.069, -0.294], [3.106, 10.759, -0.294], [4.659, 2.69, -0.294], [4.659, 6.276, 0.294], [6.212, 8.966, 0.294], [4.659, 0.897, 0.294], [6.212, 3.586, 0.294], [1.553, 6.276, 0.294], [3.106, 8.966, 0.294], [1.553, 0.897, 0.294], [3.106, 3.586, 0.294], [4.659, 6.276, 2.193], [6.212, 8.966, 2.193], [4.659, 0.897, 2.193], [6.212, 3.586, 2.193], [1.553, 6.276, 2.193], [3.106, 8.966, 2.193], [1.553, 0.897, 2.193], [3.106, 3.586, 2.193], [0.0, 5.38, 2.781], [1.553, 8.069, 2.781], [0.0, 0.0, 2.781], [1.553, 2.69, 2.781], [3.106, 5.38, 2.781], [4.659, 8.069, 2.781], [3.106, 10.759, 2.781], [4.659, 2.69, 2.781], [0.0, 5.379, 4.669], [1.552, 8.075, 4.674], [0.0, -0.001, 4.677], [1.555, 2.686, 4.671], [3.108, 5.38, 4.676], [4.66, 8.071, 4.675], [3.107, 10.759, 4.672], [4.659, 2.688, 4.673], [4.664, 6.279, 5.278], [6.209, 8.969, 5.29], [4.656, 0.895, 5.289], [6.214, 3.582, 5.275], [1.55, 6.28, 5.264], [3.107, 8.971, 5.284], [1.556, 0.891, 5.289], [3.105, 3.581, 5.278], [1.545, 6.28, 7.142], [0.009, 3.58, 7.158], [3.101, 3.581, 7.163], [4.67, 6.28, 7.168], [3.111, 8.968, 7.171], [4.655, 0.905, 7.176], [1.556, 0.888, 7.176], [6.2, 8.969, 7.183], [3.096, 5.386, 7.723], [1.557, 8.072, 7.768], [4.663, 2.699, 7.781], [0.015, 5.366, 7.777], [6.206, 0.015, 7.799], [1.552, 2.669, 7.79], [4.647, 8.072, 7.799], [3.112, 10.758, 7.832], [3.108, 5.422, 9.578], [1.532, 8.091, 9.638], [4.691, 2.742, 9.657], [6.191, 0.004, 9.672], [1.533, 2.661, 9.677], [0.015, 5.337, 9.672], [4.658, 8.05, 9.709], [3.121, 10.753, 9.725], [3.086, 3.615, 10.15], [6.191, 8.977, 10.174], [4.667, 6.243, 10.148], [1.562, 6.292, 10.252], [4.65, 0.965, 10.303], [3.095, 8.949, 10.328], [0.032, 3.557, 10.336], [1.56, 0.863, 10.359], [2.851, 4.004, 11.887], [4.842, 1.288, 12.107], [2.793, 8.882, 12.16], [4.718, 5.58, 12.16], [0.255, 8.873, 12.302], [1.437, 6.392, 12.3], [1.294, 0.584, 12.387], [0.39, 3.392, 12.609], [3.865, 10.556, 13.958], [3.8, 7.159, 13.998], [3.897, 3.284, 14.046], [5.689, 5.247, 14.32], [5.758, 1.571, 14.371], [5.649, 8.817, 14.496], [1.879, 5.183, 14.675], [1.79, 8.824, 14.738], [1.906, 1.634, 14.806], [6.132, 3.436, 15.943], [6.12, 6.989, 15.944], [6.125, 10.599, 15.995], [2.308, 3.449, 16.351], [2.268, 6.991, 16.297], [2.304, 10.578, 16.33], [4.132, 1.625, 16.661], [4.116, 5.242, 16.601], [4.078, 8.785, 16.708], [1.045, 1.645, 17.987], [1.053, 5.216, 18.004], [1.035, 8.78, 18.002], [5.422, 3.43, 18.27], [5.412, 6.99, 18.298], [5.406, 10.594, 18.302], [3.055, 3.427, 18.698], [3.034, 6.987, 18.714], [3.023, 10.597, 18.716], [4.933, 1.638, 19.854], [4.95, 5.202, 19.877], [4.928, 8.792, 19.861], [2.56, 1.629, 20.278], [2.565, 5.205, 20.283], [2.556, 8.799, 20.279], [0.73, 3.404, 20.575], [0.73, 7.019, 20.606], [0.698, 10.591, 20.54], [3.84, 3.384, 21.935], [3.841, 7.02, 21.881], [3.842, 10.602, 21.941], [5.688, 1.582, 22.227], [5.689, 5.183, 22.219], [5.666, 8.868, 22.245], [1.835, 1.567, 22.624], [1.843, 5.18, 22.633], [1.835, 8.869, 22.637], [6.121, 3.343, 23.844], [6.116, 7.059, 23.736], [6.158, 10.603, 23.997], [2.331, 3.374, 24.195], [2.366, 7.02, 24.102], [2.303, 10.606, 24.332]]}, "structure_relaxed_in_r2scan": {"lattice_angstrom": [[6.212, 0.0, 0.0], [0.0, 10.759, 0.0], [1.474, -0.461, 39.427]], "species": ["Nb", "Nb", "Nb", "Nb", "Nb", "Nb", "Si", "Si", "Si", "Pt", "Pt", "Pt", "Pt", "Pt", "Al", "Al", "Al", "Al", "Al", "Al", "Al", "Al", "N", "N", "N", "N", "N", "N", "N", "N", "Al", "Al", "Al", "Al", "Al", "Al", "Al", "Al", "N", "N", "N", "N", "N", "N", "N", "N", "Al", "Al", "Al", "Al", "Al", "Al", "Al", "Al", "N", "N", "N", "N", "N", "N", "N", "N", "Al", "Al", "Al", "Al", "Al", "Al", "Al", "Al", "N", "N", "N", "N", "N", "N", "N", "N", "Al", "Al", "Al", "Al", "Al", "Al", "Al", "Al", "N", "N", "N", "N", "N", "N", "N", "N", "Al", "Al", "Al", "Al", "Al", "Al", "Al", "Al", "N", "N", "N", "N", "N", "N", "N", "N", "Al", "Al", "Al", "Al", "Al", "Al", "Al", "Al", "N", "N", "N", "N", "N", "N", "N", "N", "Al", "Al", "Al", "Al", "Al", "Al", "Al", "Al", "N", "N", "N", "N", "N", "N", "N", "N", "Al", "Al", "Al", "Al", "Al", "Al", "Al", "Al", "N", "N", "N", "N", "N", "N", "N", "N", "Si", "Si", "Si", "Pt", "Pt", "Nb", "Nb", "Nb", "Nb", "Nb", "Nb", "Si", "Si", "Si", "Pt", "Pt", "Pt", "Pt", "Pt", "Pt", "Si", "Si", "Si", "Nb", "Nb", "Nb", "Nb", "Nb", "Nb", "Si", "Si", "Si", "Pt", "Pt", "Pt", "Pt", "Pt", "Pt", "Si", "Si", "Si", "Nb", "Nb", "Nb", "Nb", "Nb", "Nb", "Si", "Si", "Si", "Pt", "Pt", "Pt", "Pt", "Pt", "Pt", "Si", "Si", "Si"], "cartesian_positions_angstrom": [[2.662, 2.11, -14.978], [2.682, 5.641, -15.078], [2.665, 9.315, -14.939], [5.876, 5.71, -13.834], [5.912, 8.95, -13.562], [5.982, 2.754, -13.169], [3.953, 7.243, -13.286], [4.68, 0.414, -12.984], [3.902, 4.333, -13.104], [1.652, 7.291, -12.853], [0.998, 0.426, -12.632], [1.641, 4.517, -12.436], [3.24, 2.171, -12.343], [3.336, 9.371, -12.257], [0.091, 5.324, -10.398], [1.534, 8.037, -10.385], [0.071, 0.041, -10.272], [1.579, 2.706, -10.311], [4.641, 8.106, -10.259], [3.011, 5.337, -10.339], [3.08, 0.104, -10.246], [4.63, 2.67, -10.172], [4.659, 6.256, -9.86], [6.214, 8.974, -9.736], [3.07, 8.985, -9.691], [6.198, 3.564, -9.67], [4.694, 0.871, -9.631], [1.537, 6.295, -9.636], [1.562, 0.946, -9.558], [3.113, 3.601, -9.584], [4.659, 6.256, -7.858], [0.009, 8.967, -7.802], [6.213, 3.582, -7.762], [3.094, 8.973, -7.77], [4.672, 0.883, -7.734], [1.549, 6.282, -7.767], [1.557, 0.913, -7.699], [3.103, 3.59, -7.716], [4.66, 8.055, -7.235], [6.198, 5.382, -7.194], [1.549, 8.077, -7.179], [3.114, 10.752, -7.152], [3.116, 5.398, -7.18], [0.006, 10.741, -7.154], [4.664, 2.681, -7.154], [1.547, 2.705, -7.129], [-0.008, 5.383, -5.286], [1.551, 8.07, -5.278], [0.0, -0.01, -5.262], [1.55, 2.698, -5.248], [3.112, 5.39, -5.279], [4.661, 8.06, -5.303], [3.111, 10.754, -5.26], [4.662, 2.689, -5.261], [4.661, 6.282, -4.683], [6.206, 8.957, -4.683], [4.662, 0.895, -4.673], [6.208, 3.595, -4.673], [1.55, 6.276, -4.689], [3.111, 8.958, -4.687], [1.554, 0.895, -4.676], [3.11, 3.594, -4.678], [4.659, 6.276, -2.781], [6.212, 8.966, -2.781], [4.659, 0.897, -2.781], [6.212, 3.586, -2.781], [1.553, 6.276, -2.781], [3.106, 8.966, -2.781], [1.553, 0.897, -2.781], [3.106, 3.586, -2.781], [0.0, 5.38, -2.193], [1.553, 8.069, -2.193], [0.0, 0.0, -2.193], [1.553, 2.69, -2.193], [3.106, 5.38, -2.193], [4.659, 8.069, -2.193], [3.106, 10.759, -2.193], [4.659, 2.69, -2.193], [0.0, 5.38, -0.294], [1.553, 8.069, -0.294], [0.0, 0.0, -0.294], [1.553, 2.69, -0.294], [3.106, 5.38, -0.294], [4.659, 8.069, -0.294], [3.106, 10.759, -0.294], [4.659, 2.69, -0.294], [4.659, 6.276, 0.294], [6.212, 8.966, 0.294], [4.659, 0.897, 0.294], [6.212, 3.586, 0.294], [1.553, 6.276, 0.294], [3.106, 8.966, 0.294], [1.553, 0.897, 0.294], [3.106, 3.586, 0.294], [4.659, 6.276, 2.193], [6.212, 8.966, 2.193], [4.659, 0.897, 2.193], [6.212, 3.586, 2.193], [1.553, 6.276, 2.193], [3.106, 8.966, 2.193], [1.553, 0.897, 2.193], [3.106, 3.586, 2.193], [0.0, 5.38, 2.781], [1.553, 8.069, 2.781], [0.0, 0.0, 2.781], [1.553, 2.69, 2.781], [3.106, 5.38, 2.781], [4.659, 8.069, 2.781], [3.106, 10.759, 2.781], [4.659, 2.69, 2.781], [-0.001, 5.382, 4.676], [1.55, 8.077, 4.68], [-0.003, 0.0, 4.685], [1.552, 2.687, 4.677], [3.108, 5.384, 4.684], [4.66, 8.071, 4.683], [3.104, 10.759, 4.678], [4.657, 2.69, 4.678], [4.664, 6.282, 5.274], [6.209, 8.971, 5.285], [4.653, 0.898, 5.281], [6.212, 3.585, 5.263], [1.549, 6.285, 5.256], [3.105, 8.972, 5.274], [1.553, 0.893, 5.279], [3.103, 3.584, 5.265], [1.546, 6.284, 7.147], [0.006, 3.585, 7.158], [3.098, 3.586, 7.161], [4.671, 6.284, 7.181], [3.107, 8.968, 7.173], [4.648, 0.904, 7.182], [1.551, 0.889, 7.179], [6.202, 8.972, 7.192], [3.097, 5.387, 7.7], [1.557, 8.073, 7.762], [4.658, 2.702, 7.758], [0.018, 5.367, 7.753], [6.2, 0.016, 7.779], [1.55, 2.676, 7.761], [4.646, 8.08, 7.781], [3.102, 10.754, 7.809], [3.107, 5.43, 9.573], [1.534, 8.082, 9.66], [4.676, 2.742, 9.652], [6.185, 0.006, 9.677], [1.529, 2.656, 9.662], [0.025, 5.352, 9.672], [4.657, 8.052, 9.71], [3.102, 10.748, 9.723], [3.079, 3.624, 10.133], [6.196, 8.977, 10.166], [4.671, 6.249, 10.101], [1.57, 6.29, 10.233], [4.628, 0.959, 10.256], [3.095, 8.951, 10.338], [0.023, 3.561, 10.298], [1.549, 0.873, 10.303], [2.848, 4.0, 11.864], [4.828, 1.233, 12.06], [2.81, 8.903, 12.184], [4.749, 5.615, 12.156], [0.3, 8.891, 12.27], [1.497, 6.311, 12.327], [1.269, 0.688, 12.378], [0.341, 3.329, 12.504], [3.911, 10.551, 13.956], [3.79, 7.118, 14.002], [3.918, 3.214, 13.969], [5.667, 5.204, 14.316], [5.779, 1.562, 14.398], [5.682, 8.772, 14.448], [1.853, 5.175, 14.711], [1.796, 8.795, 14.702], [1.925, 1.565, 14.853], [6.175, 3.44, 15.927], [6.155, 6.964, 15.921], [6.146, 10.544, 15.985], [2.338, 3.412, 16.349], [2.278, 6.978, 16.334], [2.321, 10.538, 16.343], [4.176, 1.626, 16.716], [4.133, 5.226, 16.605], [4.11, 8.764, 16.654], [1.062, 1.619, 17.992], [1.064, 5.195, 18.036], [1.043, 8.773, 18.056], [5.414, 3.434, 18.235], [5.398, 6.989, 18.25], [5.403, 10.572, 18.271], [3.068, 3.422, 18.72], [3.049, 7.0, 18.721], [3.052, 10.565, 18.706], [4.914, 1.63, 19.815], [4.955, 5.217, 19.862], [4.919, 8.792, 19.863], [2.576, 1.617, 20.267], [2.589, 5.214, 20.3], [2.582, 8.79, 20.33], [0.731, 3.396, 20.524], [0.728, 7.03, 20.557], [0.715, 10.597, 20.497], [3.842, 3.385, 21.933], [3.846, 7.012, 21.928], [3.833, 10.594, 21.95], [5.709, 1.549, 22.165], [5.683, 5.182, 22.176], [5.688, 8.897, 22.201], [1.84, 1.57, 22.592], [1.804, 5.188, 22.592], [1.814, 8.879, 22.664], [6.161, 3.328, 23.749], [6.148, 7.065, 23.694], [6.178, 10.647, 24.001], [2.313, 3.372, 24.175], [2.365, 7.022, 24.11], [2.3, 10.643, 24.358]]}}], "notes_on_the_results": {"notes": ["the search could add or remove atoms at the chemical potentials given, as if from a reservoir, and the interface energy includes what that gained; had the two crystals been their only source, with pure elements left over, the same cells would give 2.71 J/m², or less if those elements reacted in turn"]}, "run_times": ["structure search with the learned potential PET-MAD (217 atoms): 1,331 s on 16 vCPUs (AMD EPYC).", "r²SCAN relaxation in our DFT code (217 atoms): 389 s on 16 vCPUs (AMD EPYC).", "r²SCAN single point in our DFT code (217 atoms): 1,361 s on 16 vCPUs (AMD EPYC)."]}